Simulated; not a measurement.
{"formula": "LaHBr2", "space_group": "P6_3/mmc", "property": "band gap", "method": {"name": "HSE06, without phonons or spin–orbit coupling, but for the values that name the coupling", "program": "dft", "known_error": "In our tests on ten ionic halides to which it gave 4 to 6 eV, HSE06 was 1.1 to 2.6 eV narrower than the measured band gap."}, "values": {"band_gap_eV": 4.9, "gap_type": "direct", "valence_top_at": "Γ", "conduction_bottom_at": "Γ", "least_direct_gap_eV": 4.9, "band_gap_with_spin_orbit_eV": 4.88}, "structure": {"cell": {"a": 4.096, "c": 13.96}, "sites": [["La", "2b", 0, 0, 0.25], ["H", "2c", "1/3", "2/3", 0.25], ["Br", "4f", "1/3", "2/3", 0.6103]], "relaxed_in": "r²SCAN+rVV10", "starting_structure": "a calculated one from the Materials Project"}, "ground_state": {"method": "r²SCAN+rVV10", "program": "dft", "energy_above_hull_meV_per_atom": 0, "band_gap_eV": 4.19, "magnetic_order": "none"}, "notes_on_the_results": {"notes": ["The gap with spin–orbit coupling is HSE06's, less the 0.02 eV that the coupling takes from the gap in r²SCAN on this structure."]}, "run_times": {"this_property": ["HSE06 single point with band energies (8 atoms, 50 k-points, bands at 5 k-points): 16 s on 16 vCPUs (AMD EPYC).", "r²SCAN single point, 2 runs (8 atoms): 8 s (72 k-points) and 9 s (243 k-points) on 4 vCPUs (AMD EPYC).", "r²SCAN single point with band energies, 2 runs (8 atoms, 72 k-points): 7 s (bands at 3 k-points) and 11 s (bands at 46 k-points) on 4 vCPUs (AMD EPYC).", "r²SCAN+SOC single point with band energies (8 atoms, 72 k-points, with a search for the band edges over many further k-points): 8 s on 16 vCPUs (AMD EPYC).", "Together these used 8.7 vCPU-minutes.", "Of these, the runs added for a study of the band edges with spin–orbit coupling (methods run: r²SCAN, r²SCAN+SOC) used 4.5 vCPU-minutes.", "A calculation may also rest on runs that weren't added for it."]}}